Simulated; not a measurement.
{"formula": "HfS2", "space_group": "P-3m1", "property": "point defect", "of": {"defect": "O on S's site"}, "method": {"name": "HSE06 supercell at one k-point, with the atoms held where r²SCAN+rVV10 left them after a search in PBEsol, and corrected for its size", "program": "VASP 6.6.1, with our DFT code for the band gap and the permittivities, and pydefect 0.10.1 for the correction", "known_error": "This sort of defect wasn't checked systematically, but donors' levels deeper than 0.1 eV were 0.3 eV from measured ones on average, and anion vacancies' 0.5 eV."}, "notes": ["Charges from +2 to −2 were calculated, in a supercell of 54 atoms whose images lie 10.9 Å apart. There, at one mean-value k-point, away from Γ, VASP relaxed 15 defect structures with PBEsol, and then, with r²SCAN+rVV10, the best at each charge that the defect held. A relaxation stops, often at its first step in the second functional, once it is predicted to gain under 4 meV more in the first or 8 meV in the second, and that gain is counted. One that runs out of steps may have up to 50 meV left. The size correction (after Kumagai and Oba) uses a static permittivity of 5 to 36 by axis.", "VASP then ran HSE06 on one of the defect's structures and on the perfect cell, with the atoms held. Those are the states that were stable in r²SCAN or might become so, and the hybrid hasn't tested any other charge. The valence-band top is the perfect cell's highest level, moved by r²SCAN's step from its k-point to the true top, and the gap of 1.9 eV is HSE06's by our DFT code. These values leave out spin–orbit coupling, which hardly changes the ground state's gap.", "An electron that might trap itself beside it wasn't sought. Only the nearest neighbours are listed, so longer bonds may be left out.", "The remaining notes are on the crystal's structure and ground state.", "A crystal with this formula and space group has been made, but this one began from another, predicted structure, and needn't have the same arrangement of atoms.", "The gap in r²SCAN+rVV10 is typically 20 to 30% too narrow, by our tests."], "caution": "The crystal's structure or ground state is in some doubt; see the notes after the results.", "values": {"host_band_gap_eV": 1.86, "stable_charges": [0], "transition_levels": []}, "structure": {"cell": {"a": 3.63, "c": 5.88}, "sites": [["Hf", "1a", 0, 0, 0], ["S", "2d", "1/3", "2/3", 0.2446]], "relaxed_in": "r²SCAN+rVV10", "starting_structure": "a guess, made by putting other elements into another crystal's structure, and relaxing or resizing it with learned potentials"}, "ground_state": {"method": "r²SCAN+rVV10", "program": "our DFT code", "energy_above_hull_meV_per_atom": 0, "magnetic_order": "none"}, "notes_on_the_results": {"notes": ["The defect is neutral at every Fermi level, with no level found in the gap. No positive state was found to be stable in the gap. No negative state was found to be stable in the gap.", "Counting from the valence-band top, the study from r²SCAN+rVV10's energies, in the same gap, has no level in the gap.", "At a charge of 0, it has 3 Hf at 2.10 Å, where S had 3 Hf at 2.54 Å, and lies 0.7 Å off the site.", "The remaining notes are on the crystal's structure and ground state.", "The crystal's relaxation began in space group P-3m1 with 9 atoms in the primitive cell, and ended within 0.03 Å of a smaller cell in that group.", "Only estimates put some other structures of this formula higher, so one may still be lower. They rest on stored DFT results in our DFT code's r²SCAN, shifted by a fit to the scale of our DFT code's r²SCAN+rVV10. Only the shift depends on structures that a learned potential relaxed."]}, "run_times": {"this_property": ["Our DFT code, r²SCAN single point, 2 runs (3 atoms): 4 s (196 k-points) and 5 s (700 k-points) on 4 vCPUs (AMD EPYC).", "Our DFT code, r²SCAN single point with band energies, 3 runs (3 atoms): from 6 s (196 k-points, bands at 119 k-points) to 6 s (320 k-points, bands at 4 k-points) on 4 vCPUs (AMD EPYC), summing to 18 s.", "Our DFT code, HSE06 single point with band energies (3 atoms, 288 k-points, bands at 4 k-points): 49 s on 16 vCPUs (Intel Xeon).", "Our DFT code, r²SCAN DFPT Γ-point phonons, permittivity and Born charges with their ground state (3 atoms, 288 k-points, further k-points of its own for the field's response): 27 s on 4 vCPUs (AMD EPYC).", "pydefect, finite-size charge corrections, 17 runs: 2 to 4 s each on 4 vCPUs, summing to 46 s.", "Its runs, timed or not, include those on the perfect crystal, and the semilocal search for the defect's structures."]}}